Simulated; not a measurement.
{"formula": "AgHg2GaS4", "space_group": "I-42m", "property": "surface energy and band edges", "of": {"face": "(1 1 0)", "terminations": ["S, with 2 Hg at 0.16 Å beneath it as cut", "AgGaS2, with S at 1.90 Å beneath it as cut"]}, "method": {"name": "r²SCAN on a slab, with HSE06 for the band edges that are marked so", "program": "dft", "known_error": "In our tests on ten faces, ionisation energies were on average 0.4 eV off in HSE06 and 0.8 in r²SCAN, and up to 1.1 and 1.7 too low (MgO), and seven faces' affinities 0.3 and 0.4 eV off on average, and up to 0.9 and 1.2; the surface energy is untested."}, "notes": ["The cut breaks 4.4 Hg–S (2.56 Å), 2.2 Ag–S (2.56 Å) and 2.2 Ga–S (2.29 Å) bonds per nm², for the two new faces together.", "The slab's two sides differ, so its energy and stress are their means, and any pair of numbers is in the order of the terminations.", "The slab is bare and stoichiometric. A learned potential (PET-OMat) chose its cut and starting positions, from which r²SCAN relaxed it, with its middle held. A reconstruction may have been missed.", "The values leave out spin–orbit coupling.", "The remaining notes are on the crystal's structure and ground state.", "r²SCAN puts Cu's and Ag's filled d levels too high, so such a compound's gap is typically 0.6 to 1.1 eV too narrow, and can close."], "structure": {"cell": {"a": 5.841, "c": 11.124}, "sites": [["Ag", "2a", 0, 0, 0], ["Hg", "4d", 0, 0.5, 0.25], ["Ga", "2b", 0, 0, 0.5], ["S", "8i", 0.2304, 0.2304, 0.3856]], "relaxed_in": "r²SCAN", "starting_structure": "a calculated one, made by putting other elements into a structure from the Materials Project or the Crystallography Open Database and relaxing it with the learned potential PET-OMat", "slab": {"atoms": 40, "thickness_A": 20.7, "surface_cell": {"a": 6.93, "b": 6.93, "gamma": 106.8}}}, "values": {"mean_surface_energy_J_per_m2": 0.35, "ionisation_energy_eV": [6.01, 5.84], "electron_affinity_eV": [5.47, 5.31], "ionisation_energy_hse06_eV": [6.43, 6.25], "electron_affinity_hse06_eV": [5.24, 5.07], "mean_tensile_surface_stress_averaged_over_directions_N_per_m": 0.4, "outer_atoms_move_out_from_slab_middle_A": [{"S": 0.34}, {"Ag": -0.47, "Ga": -0.5, "S": 0.19}]}, "ground_state": {"method": "r²SCAN", "program": "dft", "energy_above_hull_meV_per_atom": 18, "magnetic_order": "none"}, "notes_on_the_results": {"notes": ["Another cut of this face gives 0.34 J/m²."]}, "run_times": {"this_property": ["The learned potential PET-OMat, first guess at the structure, which DFT may not use (8 atoms): 10 s on 4 vCPUs (AMD EPYC).", "The learned potential PET-OMat, screening and relaxations of candidate slabs, 3 runs (at most 128 atoms): from 67 s (1 face) to 5.5 min (13 faces) on 16 vCPUs (AMD EPYC), summing to 7.9 min.", "r²SCAN relaxation in a fixed cell, 8 runs (cell with vacuum): from 22 s (24 atoms, 16 k-points, 5 steps) to 1.9 min (80 atoms, 6 k-points, 6 steps) on 16 vCPUs, summing to 8.7 min.", "r²SCAN single point, 8 runs: from 17 s (8 atoms, 175 k-points) to 75 s (48 atoms, 4 k-points, cell with vacuum) on 4 vCPUs (AMD EPYC), summing to 4.6 min.", "r²SCAN single point, 9 runs (cell with vacuum): from 22 s (24 atoms, 25 k-points) to 1.8 min (80 atoms, 12 k-points) on 16 vCPUs (AMD EPYC), summing to 7.1 min.", "r²SCAN single point with band energies, 4 runs (cell with vacuum): from 37 s (32 atoms, 25 k-points, bands at 28 k-points) to 3.8 min (80 atoms, 12 k-points, bands at 14 k-points) on 16 vCPUs (AMD EPYC), summing to 8.1 min.", "r²SCAN single point with band energies, 2 runs (8 atoms, bands at 1 k-point): 9 s (75 k-points) and 10 s (5×5×5 k-mesh) on 4 vCPUs (AMD EPYC).", "HSE06 single point with band energies (8 atoms, 75 k-points, bands at 1 k-point): 28 s on 16 vCPUs (AMD EPYC).", "HSE06 single point, 3 runs (cell with vacuum): from 4.5 min (24 atoms, 9 k-points) to 52 min (48 atoms, 4 k-points) on 16 vCPUs (AMD EPYC), summing to 67 min.", "HSE06 single point, unfinished (48 atoms, 6 k-points, cell with vacuum): 5.0 h on 16 vCPUs (Intel Xeon).", "Together these used 107 vCPU-hours.", "These runs were for 4 cuts of its faces together."]}}